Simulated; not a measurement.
{"formula": "Rh2CuGe", "space_group": "P4/mmm", "property": "relaxed structure and formation energy", "method": {"name": "r²SCAN", "program": "dft", "known_error": "On alloys and other crystals with few anions or none in our tests, it missed measured formation enthalpies by 0.05 eV per atom and volumes by 1.5% on average. Its competing phases and elements may have used any of our builds. Put on one zero, their energies agreed within 0.13 meV per atom in nine of ten, but about one magnetic run in fifty ended in another state."}, "notes": ["A learned potential took the relaxation's first steps, and DFT finished it. No distortion of lower symmetry was looked for, except any that an order of spins or orbitals brings, so the crystal may be unstable against one.", "The hull is built from a list of measured and predicted phases of these elements, in the same method. Most of those were relaxed by a learned potential and then loosely by DFT, which in a few left the potential's cell as it was.", "In our tests the cohesive energies of 22 transition metals missed by 0.4 eV per atom on average, and a compound carries its elements' errors in proportion.", "The states at the Fermi level are averaged over about 0.1 eV.", "The formation energy is relative to fcc Rh, fcc Cu and diamond Ge."], "structure": {"cell": {"a": 4.211, "c": 2.963}, "sites": [["Rh", "2e", 0, 0.5, 0.5], ["Cu", "1a", 0, 0, 0], ["Ge", "1c", 0.5, 0.5, 0]], "relaxed_in": "r²SCAN", "before_relaxation": {"source": "a calculated one from the Open Quantum Materials Database", "space_group": "P4/mmm", "cell": {"a": 4.259, "c": 2.993}, "sites": [["Rh", "2e", 0, 0.5, 0.5], ["Cu", "1a", 0, 0, 0], ["Ge", "1c", 0.5, 0.5, 0]]}}, "values": {"formation_energy_eV_per_atom": -0.302, "energy_above_hull_meV_per_atom": 90, "cohesive_energy_eV_per_atom": 4.97, "band_gap_eV": 0.0, "states_at_fermi_level_per_eV_per_atom": 0.55, "unenhanced_sommerfeld_coefficient_mJ_per_K2_per_mol_of_atoms": 1.31, "density_g_per_cm3": 10.81, "volume_Å3_per_atom": 13.13, "magnetic_order": "none", "dimensions_of_bonding": 3, "is_polar": false, "nearest_neighbours_Å": {"Rh–Cu": 2.57, "Rh–Ge": 2.57}, "neighbours": {"Rh": "4 Cu at 2.57 Å, 4 Ge at 2.57 Å and 6 Rh (2 at 2.96 and 4 at 2.98 Å)", "Cu": "8 Rh at 2.57 Å, 2 Cu at 2.96 Å and 4 Ge at 2.98 Å", "Ge": "8 Rh at 2.57 Å, 2 Ge at 2.96 Å and 4 Cu at 2.98 Å"}, "lowest_mixture_of_other_formulas": [{"formula": "Rh2Ge", "space_group": "Pnma", "share_of_atoms": 0.75, "formation_energy_eV_per_atom": -0.468, "structure_is_from": "the Materials Project"}, {"formula": "Cu", "share_of_atoms": 0.25}], "energy_above_that_mixture_meV_per_atom": 49}, "notes_on_the_results": {"notes": ["The crystal lies 90 meV per atom above another structure of this formula, one from the Materials Project in space group Fm-3m. That structure has a formation energy of −0.393 eV per atom and 13.1 Å³ per atom, and is listed with 4 atoms in its primitive cell. On its own mesh of k-points, that structure's gap is zero in r²SCAN.", "No lower state came from starting with parallel spins."]}, "run_times": {"relaxation_and_ground_state": ["The learned potential PET-MAD, first guess at the structure, which DFT may not use (4 atoms): 16 s on 4 vCPUs (Intel Xeon).", "r²SCAN single point, 4 runs (4 atoms): from 5 s (588 k-points, light settings) to 7 s (588 k-points, spin-polarised, light settings) on 4 vCPUs (Intel Xeon), summing to 23 s.", "r²SCAN relaxation (4 atoms, 686 k-points, 6 steps): 17 s on 4 vCPUs (Intel Xeon).", "r²SCAN relaxation (4 atoms, 3,872 k-points, 6 steps): 10 s on 16 vCPUs (AMD EPYC).", "r²SCAN single point with band energies (4 atoms, 800 k-points, bands at 354 k-points): 10 s on 4 vCPUs (Intel Xeon).", "Together these used 7.1 vCPU-minutes."]}}